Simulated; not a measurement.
{"formula": "NaY(PO4)F", "space_group": "C2/m", "property": "lattice thermal conductivity", "of": {"temperature_K": 300}, "method": {"name": "the phonons' Boltzmann equation with three-phonon, four-phonon and isotope scattering, and wave-like tunnelling between branches, on forces from r²SCAN", "program": "The DFT code, phono3py 4.13 and FourPhonon 1.3, with our own scripts for the force constants", "known_error": "In our test of r²SCAN near 300 K on 7 crystals with such strongly damped phonons, it was typically a factor of 1.4 from the measured value, and mostly too low."}, "notes": ["The crystal is taken as perfectly ordered, and any mixing of its elements on one kind of site, as in a solid solution, would usually lower the conductivity, and greatly if their masses differ widely.", "The conductivity is a mean over directions, for the perfect lattice as it is at 0 K, whether or not that survives to this temperature.", "The force constants were fitted to the forces in 86 randomly displaced supercells, with Born charges found by perturbation theory with r²SCAN.", "The strongest bonds set the cubic forces' share, which says little of a loosely held atom.", "The carriers' medians are weighted by the heat that each mode carries, and that of the free path needn't be the product of the other two. These medians follow whichever modes still carry the heat, so more scattering can raise them.", "Branches are counted from the lowest at each wavevector.", "The phonons' mesh has 490 wavevectors, and a listed mode's share of the heat is that of all its equivalent wavevectors together. The modes nearest Γ also stand for the longer waves that the mesh misses, so their shares, and those of the lowest frequencies, depend on the mesh. The four-phonon rates are sampled at random, so the lifetime and share of a mode that is scattered mostly that way can be far off.", "Tunnelling between branches is in the conductivity, and is left out of the shares of the heat and of the medians.", "An element's sites are numbered in the order in which the structure lists them.", "Wavevectors q are in the reciprocal axes of the conventional cell.", "The remaining notes are on the crystal's structure and ground state.", "The gap in r²SCAN is typically 20 to 30% too narrow, by our tests."], "caution": "Some of these results are doubtful; see the notes after them.", "structure": {"cell": {"a": 8.916, "b": 6.936, "c": 6.472, "beta": 105.99}, "sites": [["Na", "4g", 0, 0.205, 0], ["Y", "4i", 0.2172, 0, 0.6175], ["P", "4i", 0.346, 0, 0.2233], ["O", "4i", 0.2411, 0, 0.992], ["O", "4i", 0.4821, 0, 0.7744], ["O", "8j", 0.1938, 0.3243, 0.6544], ["F", "4i", 0.0192, 0, 0.3096]], "relaxed_in": "r²SCAN", "starting_structure": "a calculated one from the Materials Project"}, "values": {"conductivity_W_per_m_K": 2.0, "conductivity_by_axis_W_per_m_K": {"a": 2.2, "b": 1.7, "c": 2.0}, "isotopically_pure_conductivity_W_per_m_K": 2.0, "conductivity_in_100_nm_grains_W_per_m_K": 1.7, "conductivity_by_axis_within_one_100_nm_grain_W_per_m_K": {"a": 1.9, "b": 1.5, "c": 1.8}, "frequency_below_which_heat_is_carried_in_100_nm_grains_cm-1": {"50%": 87, "90%": 323}, "percent_of_heat_by_the_lowest_three_branches_in_100_nm_grains": 56, "lattice_thermal_diffusivity_mm2_per_s": 0.78, "isochoric_heat_capacity_MJ_per_m3_K": 2.51, "heat_carriers": {"median_free_path_nm": 7.8, "median_speed_km_per_s": 3.6, "median_lifetime_ps": 1.9, "percent_of_heat_capacity_that_carries_half_the_heat": 0.73}, "frequency_below_which_heat_is_carried_cm-1": {"50%": 68, "90%": 290}, "percent_of_heat_by_frequency_cm-1": {"0 to 50": 26, "50 to 100": 37, "100 to 150": 14, "150 to 200": 8, "200 to 250": 4, "250 to 300": 2, "300 to 350": 2, "350 to 400": 2, "400 to 450": 1, "over 450": 5}, "percent_of_heat_by_branch": {"1": 18, "2": 28, "3": 16, "4": 4, "5": 3, "6": 2, "7 to 48": 28}, "modes_that_carry_the_most_heat": [{"branch": 2, "at": "q = (1/5, 0, 0)", "equivalent_wavevectors": 2, "frequency_cm-1": 31, "speed_km_per_s": 4.3, "lifetime_ps": 25, "percent_of_heat": 5.2}, {"branch": 3, "at": "q = (0, 1/7, 0)", "equivalent_wavevectors": 2, "frequency_cm-1": 54, "speed_km_per_s": 7.6, "lifetime_ps": 7.1, "percent_of_heat": 4.2}, {"branch": 2, "at": "q = (0, 0, 1/7)", "equivalent_wavevectors": 2, "frequency_cm-1": 33, "speed_km_per_s": 4.3, "lifetime_ps": 18, "percent_of_heat": 3.6}, {"branch": 2, "at": "q = (0, 1/7, 1/7)", "equivalent_wavevectors": 4, "frequency_cm-1": 46, "speed_km_per_s": 4.5, "lifetime_ps": 8.1, "percent_of_heat": 3.0}, {"branch": 3, "at": "q = (0, 0, 1/7)", "equivalent_wavevectors": 2, "frequency_cm-1": 53, "speed_km_per_s": 6.7, "lifetime_ps": 5.5, "percent_of_heat": 2.8}, {"branch": 2, "at": "q = (1/5, 1/7, −1/7)", "equivalent_wavevectors": 4, "frequency_cm-1": 51, "speed_km_per_s": 4.3, "lifetime_ps": 7.7, "percent_of_heat": 2.6}, {"branch": 1, "at": "q = (0, 1/7, 1/7)", "equivalent_wavevectors": 4, "frequency_cm-1": 37, "speed_km_per_s": 3.7, "lifetime_ps": 9.4, "percent_of_heat": 2.4}, {"branch": 3, "at": "q = (1/5, 0, 0)", "equivalent_wavevectors": 2, "frequency_cm-1": 56, "speed_km_per_s": 7.0, "lifetime_ps": 3.1, "percent_of_heat": 1.7}], "heat_capacity_weighted_anharmonic_linewidth_percent_of_frequency": 5.2, "cubic_forces_at_classical_thermal_displacements_percent_of_harmonic": 13, "four_phonon_percent_of_heat_carrying_phonons_scattering": 25, "tunnelling_percent_of_conductivity": 26}, "ground_state": {"method": "r²SCAN", "program": "dft", "energy_above_hull_meV_per_atom": 2, "magnetic_order": "none"}, "notes_on_the_results": {"notes": ["The conductivity would be 35% higher without four-phonon scattering, and unchanged in the relaxation-time approximation.", "Our own correction for the longest sound waves, which phono3py's mesh samples poorly, gives 12% of the conductivity.", "The grains' walls are taken to scatter every phonon. The conductivity in grains includes 0.51 W/(m K) of tunnelling, which was calculated again with the walls' scattering added to the modes' widths. The values by axis within one grain include tunnelling.", "Tunnelling isn't calculated again for the mean values without four-phonon scattering and with one isotope of each element, but is held at 0.51 W/(m K).", "By the fitted force constants, the lowest optical mode at Γ is 86 cm⁻¹, with 91% of its kinetic energy on Na; and the lowest mode of the waves that double the cell, at q = (0, 0, 1/2), is 60 cm⁻¹, with 50% of its kinetic energy on O (27% on O3 and 20% on O2), 24% on Y and 20% on Na. A mode can be low because its atoms are heavy, so these shares needn't show which atom is held most loosely.", "At 300 K its phonons are strongly damped. Heat then also shifts their frequencies, which is left out, and can change the value by a third or more.", "A separate calculation of its harmonic spectrum, by frozen waves, found no imaginary mode at its own wavevectors."]}, "run_times": {"this_property": ["Drawing of randomly displaced supercells: 2 s on 4 vCPUs (AMD EPYC).", "r²SCAN single point, 64 runs: from 5 s (64 atoms, 2×2×2 k-mesh) to 19 s (80 atoms, 4 k-points) on 16 vCPUs, summing to 11 min.", "r²SCAN single point, 26 runs: from 12 s (48 atoms, 4 k-points) to 23 s (48 atoms, 9 k-points) on 4 vCPUs (AMD EPYC), summing to 7.8 min.", "r²SCAN DFPT permittivity and Born charges with their ground state (16 atoms, 48 k-points, further k-points of its own for the field's response): 14 s on 4 vCPUs (Intel Xeon 6975P-C).", "phono3py and FourPhonon, phonon Boltzmann transport with three-phonon scattering and randomly sampled four-phonon processes, after a fit of force constants to given forces (16 atoms, 490 three-phonon q-points): 4.9 min on 16 vCPUs (AMD EPYC).", "Together these used 4.8 vCPU-hours."]}}